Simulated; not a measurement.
{"formula": "CaZn(CO3)2", "space_group": "R-3", "property": "point defect", "of": {"defect": "interstitial Zn"}, "method": {"name": "r²SCAN supercell at one k-point, searched from several starting structures in PBEsol, relaxed in VASP, given its energies by single points in our DFT code, corrected for its size, and set against HSE06's band edges", "program": "VASP 6.6.1 for the supercells' structures, with our DFT code for their energies, our DFT code for the band edges and the permittivity, and pydefect 0.10.1 for the correction", "known_error": "This sort of defect wasn't checked systematically, but donors' levels deeper than 0.1 eV were 0.4 eV from measured ones on average, and anion vacancies' 0.6 eV; formation energies were 0.5 eV off for Schottky and Frenkel pairs, nearly all in halides, and a like calculation of neutral oxygen vacancies was 0.8 eV off. All those tests but the oxygen vacancies' had VASP's energies for the supercells, and not our DFT code's. The cells weren't relaxed again in our DFT code, which would usually change the energies only slightly. A capture's relaxation and emission peak are more sensitive to that."}, "notes": ["Charges from +2 to 0 were calculated, in a supercell of 80 atoms whose images lie 9.6 Å apart. There, at one mean-value k-point, away from Γ, VASP relaxed seven defect structures with PBEsol, and then, with r²SCAN, the best at each charge that the defect held. A relaxation stops, often at its first step in the second functional, once it is predicted to gain under 4 meV more in the first or 8 meV in the second, and that gain is counted. One that runs out of steps may have up to 50 meV left. The size correction (after Kumagai and Oba) uses a static permittivity of 8.0 to 9.9 by axis.", "The remaining notes are on the crystal's structure and ground state.", "The gap in r²SCAN is typically 20 to 30% too narrow, by our tests."], "caution": "Some of these results are doubtful; see the notes after them.", "values": {"host_band_gap_eV": 6.18, "stable_charges": [2, 1, 0], "further_charges_may_be_stable": true, "transition_levels": [{"charges": "+2/+1", "above_valence_band_eV": 3.24, "below_conduction_band_eV": 2.94}, {"charges": "+1/0", "above_valence_band_eV": 4.13, "below_conduction_band_eV": 2.05}], "formation_energy_with_fermi_level_at_valence_band_top_eV": {"+2": -2.53, "+1": 0.71, "0": 4.83}, "formation_energy_with_fermi_level_in_mid_gap_eV": 3.65, "growth_for_these_energies": {"favours_the_defect": "most", "chemical_potentials_from_elements_at_0_K_eV": {"Zn": -0.97}, "in_equilibrium_with": ["elemental C", "solid ZnCO₃ from the Materials Project", "solid ZnO from the Materials Project"]}, "opposite_growth": {"chemical_potentials_from_elements_at_0_K_eV": {"Zn": -2.67}, "in_equilibrium_with": ["O₂ gas at 1000 K and 1 bar", "solid ZnCO₃ from the Materials Project", "solid CO₂ from the Materials Project"], "adds_to_formation_energy_eV": 1.7}, "unpaired_electrons": {"+2": 0, "+1": 1, "0": 0}, "capture_of_a_carrier": {"charge_before": 1, "captures": "hole", "zero_phonon_line_eV": 3.24, "relaxation_energy_eV": 1.84, "mean_phonon_energy_meV": 59, "huang_rhys_factor": 31.2, "classical_barrier_to_nonradiative_capture_eV": 0.26, "emission_peak_if_radiative_eV": 1.39, "emission_width_at_300_K_eV": 0.86}}, "structure": {"cell": {"a": 4.812, "c": 16.017}, "sites": [["Ca", "3a", 0, 0, 0], ["Zn", "3b", 0, 0, 0.5], ["C", "6c", 0, 0, 0.2423], ["O", "18f", 0.0275, 0.2799, 0.2436]], "relaxed_in": "r²SCAN", "starting_structure": "a calculated one from the Materials Project"}, "ground_state": {"method": "r²SCAN", "program": "our DFT code", "energy_above_hull_meV_per_atom": 1, "magnetic_order": "none"}, "notes_on_the_results": {"notes": ["Aligned by the mean electrostatic potential, HSE06's valence-band top lies 0.94 eV below r²SCAN's, and its conduction-band bottom 0.48 eV above r²SCAN's, whose gap is 4.75 eV with the supercell's settings. Unless it is said below, a deep level stays put while those edges move, so its depth changes by that edge's shift.", "The formation energies and levels are from single points in our DFT code with r²SCAN, at the same k-point, on the structures that VASP relaxed: the perfect cell's and the defect's at charges of +2, +1 and 0. The elements' energies are our DFT code's too, as the chemical potentials are. The structures, the spins, the orbitals that decide which states count and the relaxation that follows a capture are VASP's. So are r²SCAN's own gap and band edges above, and the energy by which the perfect crystal traps a carrier, which therefore compares only roughly with the energies here.", "At a charge of +2, it has 3 O at 1.87 Å, and one Zn atom has moved 1.3 Å away from it. At a charge of +1, with one unpaired electron and 61% of the atoms' spin on two Zn, it has 3 O at 1.93 Å and 1 Zn at 2.31 Å, and one Zn atom has moved 1.2 Å away from it. At a charge of 0, it has 3 O at 2.02 to 2.32 Å and 1 Zn at 2.17 Å, and one O atom has moved 1.2 Å away from it.", "From its element at 0 K, whatever else that would form, it costs 0.97 eV less.", "At a charge of +1 the defect can capture a hole from the valence-band top, which frees 3.24 eV. The atoms then move, by 4.5 amu^½ Å in mass-weighted distance, and give 1.84 eV to phonons, so the emission peaks at 1.39 eV. Of that relaxation, 0.48 eV is the correction for the cell's size, mostly for the ions' polarisation beyond it. The motion and its forces are only those within the cell. By the forces that set off that motion, the phonons' mean energy is 59 meV, and so the Huang–Rhys factor is 31. That makes the band 0.78 eV wide at half its height in the cold, and 0.86 eV at 300 K. The two states' parabolas cross 0.26 eV up, which is the classical barrier to capture without light. Any error in HSE06's gap passes into these energies. Stiff modes rule the phonons' mean energy, so the Huang–Rhys factor is a lower bound. The hole is taken from its band's edge, though by this method it first traps itself in this crystal, by 0.79 eV, which would lower the zero-phonon line by as much. In our tests in GaN, this method's emission peaks were 0.15 to 0.9 eV too low.", "No run was made at a negative charge, since the search stops where PBEsol shows no level of the defect's own for more electrons, so such a state isn't ruled out.", "O₂ is taken as no richer than at 1000 K and 1 bar, and all else is at 0 K. With the Fermi level less than 1.26 eV above the valence-band top its energy is below zero, so it would form until it had pushed the Fermi level back.", "Each charge's spin was chosen at a k-point that splits degenerate levels, and in PBEsol unless another came close there, so a higher one may be the true one. Only its likeliest places were calculated, so a lower one may have been missed. Only the nearest neighbours are listed, so longer bonds may be left out. HSE06 often makes so wide a gap too narrow, by a few tenths of an eV or, in the widest, by over 2 eV, so levels may lie further from one edge or both than is given, and one just inside the true gap may be missed. The edges' error also passes into the formation energies of charged states, and of those with a shallow or localised carrier."]}, "run_times": {"this_property": ["Our DFT code, r²SCAN single point (10 atoms, 98 k-points): 5 s on 4 vCPUs (AMD EPYC).", "Our DFT code, HSE06 single point with band energies (10 atoms, 4×4×4 k-mesh, bands at 2 k-points): 18 s on 16 vCPUs (AMD EPYC).", "Our DFT code, r²SCAN single point with band energies (10 atoms, 196 k-points, bands at 4 k-points): 7 s on 4 vCPUs (AMD EPYC).", "Our DFT code, r²SCAN DFPT Γ-point phonons, permittivity and Born charges with their ground state (10 atoms, 98 k-points, further k-points of its own for the field's response): 14 s on 16 vCPUs (AMD EPYC).", "pydefect, finite-size charge corrections, 9 runs: 2 s each on 4 vCPUs (AMD EPYC), summing to 18 s.", "Our DFT code, r²SCAN single point, 4 runs (1 k-point): from 18 s (80 atoms) to 36 s (81 atoms, spin-polarised, charged cell) on 4 vCPUs (Intel Xeon), summing to 94 s.", "Its runs, timed or not, include those on the perfect crystal, and any on an element, but not those behind its hull of competing phases."]}}